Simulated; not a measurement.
{"step": "Si2H6* → SiH3SiH2* + H*", "covered_by": "Si*, 12 in the cell, or 8.8 a nm²", "face": "C54-TiSi₂(111)", "about": "Part of a network of reactions for the thermal atomic layer deposition of TiSi2 on itself. The slab was cut from the crystal at rev-vdW-DF2's lattice (a = 4.805, b = 8.267, c = 8.541 Å), and is 6.9 Å thick, with its lowest 42% of atoms held and Si outermost. In rev-vdW-DF2 it had the lowest surface energy of 26 endings of 9 low-index faces that aren't polar, each in its smallest cell, at chemical potentials midway between those of the film's equilibria with its two neighbouring solids. In rev-vdW-DF2's tests of this slab with Cl, CO and an adatom, a finer k-mesh than the energies' moved an energy of adsorption by up to 0.01 eV (1.1%), a wider cell (where the site was the same) by 0.006 eV (0.5%), and more held layers by 0.04 eV (3.5%), where the percentages are of those energies' mean size. The film is taken to be this form of the crystal, though it may grow in another, or be amorphous.", "method": "Plane-wave PAW DFT in our DFT code. rev-vdW-DF2 made the structures and vibrations, from starts that learned potentials proposed, and r²SCAN+rVV10, optB88-vdW and RPBE are single points on those structures. optB88-vdW is close kin to rev-vdW-DF2, so their agreement shows little. RPBE has no dispersion, so it binds large fragments too weakly, to the slab and to each other. A star marks what is adsorbed. Energies are electronic, with no zero-point energy unless they say so. PET-MAD ran with D3 dispersion. The slab is Ti24Si48, with its lowest 30 atoms held, in a cell of 1.36 nm² by 25 Å, with a dipole correction. Its k-mesh is 2×2 shifted for structures and 3×3 for energies, which are extrapolated from a Gaussian smearing of 0.2 eV. Each energy had a search for lower electronic states. rev-vdW-DF2's also tested for a magnet, and the other methods have spin only where it found one. In a bond or a structure the slab's atoms are marked (s) and the layer's (l), and z is from the slab's highest atom under the layer alone. Atoms count as bonded within 1.22 times the sum of their covalent radii plus 0.1 Å, and hollows of different stacking aren't told apart. Wavenumbers are with the slab held still, so by the reduced mass the stretch of a bond to one of its atoms is too low, by up to about half where that atom is much the lighter. The layer is held still too, so the stretch of a heavy atom's bond to one of its light atoms can be several times too low. The layer serves as the surface. Its atoms stay near their places in the lowest arrangement found in which all touch the slab, and none of the slab's moves by over about 1.8 Å. Each energy is taken against that layer alone. Whatever the equation names is added to the whole layer. Whether such a layer would form, or last at a process's temperature, isn't tested here. Each reactant and product is at its lowest found, in a cell of its own with the whole layer. But Si2H6* was sought by landing the free molecule, so a lower form may lie behind a barrier. A path may pass through such a form, and the values still count from the given one.", "the_layer_alone_in_rev-vdW-DF2": {"copies_by_their_bonds": {"Si to 4 Si and 2 Ti": 6, "Si to 2 Si and 1 Ti": 6}, "contacts_of_bonding_length_between_copies": {"Si–Si": 12}, "it_rebuilds_the_face": "It moves atoms of the slab by up to about 1.2 Å."}, "search": "The learned potential PET-MAD began 18 scans and 40 guesses with the bonds half made, and refined the lowest. DFT tried 3 of its lowest paths, and a lower one may exist. Moves between sites are taken to be faster than the step.", "known_errors": ["Against 15 barriers of small molecules on Ru, Rh, Ir and NiAl, derived from measurements (three are those of functionals that match molecular beams, one of them RPBE), the mean absolute error was 0.41 eV (46% of the mean size) in rev-vdW-DF2, 0.50 (55%) in r²SCAN+rVV10, 0.35 (39%) in optB88-vdW and 0.16 (18%) in RPBE. On average rev-vdW-DF2 put the 7 from the gas 0.56 eV (77%) too low, the 5 splittings on the surface 0.29 eV (31%) too low and the 3 recombinations 0.28 eV (22%) too high. In rev-vdW-DF2, 29 differences between them of over 0.2 eV (0.87 on average) were 58% off, and 86% had the right sign. So rev-vdW-DF2 missed our pass mark (0.2 eV and 25%, with differences under 50% off and 85% right in sign). RPBE met it. Trends between faces are barely tested. No measured case had a halogen, a precursor or a large ligand, or was on Mo or a silicide.", "That check is of clean faces. Among spectators only two values were checked, water's binding among O on Ru and CO's barrier to burning among O on Rh (with 0.44 of a layer, against the measured 0.5), and the mean absolute error was 0.18 eV (20% of the mean size) in rev-vdW-DF2, 0.33 (37%) in r²SCAN+rVV10, 0.18 (21%) in optB88-vdW and 0.27 (30%) in RPBE. These are too few for a pass.", "A lower arrangement may exist. A fragment that is no step's reactant has seldom had such a start.", "Of 161 random states and tops on covered faces, a search twice as long from another seed found one lower by over 0.1 eV for 29 (18%), by 1.12 eV at most, and only a higher one for 25. It found one for 1 of the 2 that had none.", "In 14 random cases with no spin in the narrower cells, VASP's r²SCAN+rVV10 gave the saddles' heights over their two ends within 0.008 eV of this program's on average (1.0% of their mean size), and 0.04 eV at worst."], "outcome": "The top is a saddle that was converged on DFT's forces, with a negative curvature along its mode. DFT relaxations from its two sides gave the structures before and after it. Those could stop at 0.05 eV/Å, so either may be a shelf and no true minimum.", "top_above_the_reactants_eV": {"covered": {"rev-vdW-DF2": 0.82, "r²SCAN+rVV10": 0.82, "optB88-vdW": 0.9, "RPBE": 0.95, "range": "0.13 eV, 15% of their mean size (0.08 eV without RPBE)"}, "clean": {"rev-vdW-DF2": 0.05, "r²SCAN+rVV10": 0.05, "optB88-vdW": 0.04, "RPBE": 0.0}}, "top_above_the_free_molecule_eV": {"covered": {"rev-vdW-DF2": 0.45, "r²SCAN+rVV10": 0.48, "optB88-vdW": 0.45, "RPBE": 1.17, "range": "0.72 eV, 113% of their mean size (0.03 eV without RPBE)", "signs": "agree"}, "clean": {"rev-vdW-DF2": -0.53, "r²SCAN+rVV10": -0.56, "optB88-vdW": -0.48, "RPBE": 0.22}}, "top_above_the_products_eV": {"covered": {"rev-vdW-DF2": 1.45, "r²SCAN+rVV10": 1.63, "optB88-vdW": 1.45, "RPBE": 1.49, "range": "0.18 eV, 12% of their mean size (0.18 eV without RPBE)"}, "clean": {"rev-vdW-DF2": 0.38, "r²SCAN+rVV10": 0.41, "optB88-vdW": 0.38, "RPBE": 0.34}}, "reaction_energy_eV": {"covered": {"rev-vdW-DF2": -0.63, "r²SCAN+rVV10": -0.81, "optB88-vdW": -0.55, "RPBE": -0.55, "range": "0.26 eV, 41% of their mean size (0.26 eV without RPBE)", "signs": "agree"}, "clean": {"rev-vdW-DF2": -0.33, "r²SCAN+rVV10": -0.36, "optB88-vdW": -0.34, "RPBE": -0.34}}, "rise_of_the_top_from_the_clean_face_eV": {"rev-vdW-DF2": 0.98, "r²SCAN+rVV10": 1.03, "optB88-vdW": 0.93, "RPBE": 0.95, "range": "0.10 eV, 10% of their mean size (0.10 eV without RPBE)", "signs": "agree"}, "rates": {"about": "By transition-state theory, at kT/h over the highest in free energy of the top and the two sides, with no tunnelling, diffusion or count of equivalent paths. Where two fragments meet, a constant is per site, and is to be multiplied by both coverages. The adsorbate's atoms vibrate harmonically on a rigid slab, with imaginary modes and those under 50 cm⁻¹ raised to that, which understates the entropy of what is loosely bound. They leave out the layer's own vibrations and the entropy of its arrangements.", "°C": [200, 300, 400], "forward": {"rev-vdW-DF2_zero_point_change_to_the_top_eV": -0.09, "rev-vdW-DF2_prefactor_over_the_top_at_300_°C_per_s": "4.3e+11", "log10_rate_constant_per_s": {"rev-vdW-DF2": [3.9, 5.3, 6.2], "r²SCAN+rVV10": [3.9, 5.3, 6.2], "optB88-vdW": [3.1, 4.6, 5.7], "RPBE": [2.5, 4.1, 5.3], "range": [1.4, 1.2, 0.9], "range_without_RPBE": [0.8, 0.7, 0.5]}}, "backward": {"rev-vdW-DF2_zero_point_change_to_the_top_eV": -0.08, "rev-vdW-DF2_prefactor_over_the_top_at_300_°C_per_s": "2.7e+12", "log10_rate_constant_per_s": {"rev-vdW-DF2": [-2.2, 0.4, 2.2], "r²SCAN+rVV10": [-4.1, -1.2, 0.9], "optB88-vdW": [-2.1, 0.4, 2.2], "RPBE": [-2.7, 0.0, 1.9], "range": [2.0, 1.6, 1.3], "range_without_RPBE": [2.0, 1.6, 1.3]}}, "from_the_gas": {"about": "Of an ideal gas that is trapped at every collision, and then either leaves or takes this step, on 15 sites a nm².", "collisions_per_site_and_s_at_10_Pa": [10000.0, 9300.0, 8600.0], "log10_chance_per_collision": {"rev-vdW-DF2": [-7.8, -7.0, -6.3], "r²SCAN+rVV10": [-8.1, -7.2, -6.5], "optB88-vdW": [-7.8, -6.9, -6.3], "RPBE": [-15.5, -13.3, -11.7], "range": [7.7, 6.4, 5.4], "range_without_RPBE": [0.3, 0.3, 0.2]}}}, "in_rev-vdW-DF2": {"apart": {"Si2H6*": "no bond to the slab", "H*": "H to 1 Si", "SiH3SiH2*": "Si to 1 Si"}, "along_the_path": {"before": {"eV_against_the_top_on_the_structures_mesh": -0.79, "parting_Si5–H7_Å": 1.5, "bonded": "no bond to the slab"}, "top": {"eV_against_the_top_on_the_structures_mesh": 0.0, "parting_Si5–H7_Å": 1.79, "bonded": "Si to 1 Si; H to 1 Si"}, "after": {"eV_against_the_top_on_the_structures_mesh": -0.86, "parting_Si5–H7_Å": 4.04, "bonded": "Si to 1 Si; H to 1 Si"}}, "at_the_top": {"bonds_to_the_slab_Å": {"Si5–Si(l)": [2.63], "H7–Si(s)": [1.77]}, "own_bonds_Å": {"Si1–H2": 1.5, "Si1–H3": 1.5, "Si1–H4": 1.5, "Si1–Si5": 2.37, "Si5–H6": 1.51, "Si5–H7": 1.79, "Si5–H8": 1.5}, "bader_charge_e": -0.24, "bader_charges_e": {"Si1": 1.93, "H2": -0.65, "H3": -0.65, "H4": -0.64, "Si5": 1.52, "H6": -0.62, "H7": -0.49, "H8": -0.63}, "work_function_eV": {"the_layer_alone": 5.03, "with_it": 4.96}, "wavenumbers_cm-1": "378i 42 68 96 135 153 253 354 398 444 532 582 645 787 819 856 904 912 1073 2035 2119 2129 2135 2144", "structure_Å": "Si1 0.00 0.00 4.14; H2 -0.94 1.16 4.16; H3 1.20 0.38 3.33; H4 0.44 -0.31 5.54; Si5 -1.06 -1.83 3.09; H6 -0.17 -3.00 3.45; H7 -1.35 -2.79 1.60; H8 -2.42 -2.02 3.69; Si(l) -1.40 -0.20 1.05; Si(s) -2.01 -3.74 0.27"}}, "notes": ["Si2H6* is bound differently on the clean face (Si to 1 Si and 1 Ti; H to 1 Si and 1 Ti), so the two faces' values are of unlike states.", "Si2H6* is taken as it lands from the gas, with no full bond from its Si to the slab. A form with one may be much lower, and may be the one in which it lands on another face.", "In RPBE the reactant lies above the free molecule at this structure, so barriers and rates from that state mean little there."], "doubts": ["Some of these results are doubtful; see the notes after them."], "notes_on_the_results": {"doubts": ["In rev-vdW-DF2 2 of 5 starts of Si2H6* on the clean face didn't stay as they were. The lowest of those became SiH3SiH2* + H*, 0.02 eV below the given state, which may be short-lived."]}, "run_times": ["a search for a fragment's layers with the learned potential PET-MAD (102 atoms): 2,171 s on 16 vCPUs (AMD EPYC).", "anneals by molecular dynamics, and relaxations with a learned potential, and not DFT (84 atoms): 143 s on one shared H100.", "relaxations with a learned potential, and not DFT (84 atoms): 1 s on one shared H100.", "rev-vdW-DF2 relaxation of a slab in our DFT code, 3 runs (84 atoms): 62 to 122 s each on 16 vCPUs (AMD EPYC, Intel Xeon).", "rev-vdW-DF2 single point on a slab in our DFT code, with a search for lower electronic states, 4 runs (84 to 92 atoms): 19 to 446 s each on 16 vCPUs (AMD EPYC).", "a search for a fragment's poses with the learned potential PET-MAD (92 atoms): 196 s on 16 vCPUs (AMD EPYC).", "a search for a step's saddles with the learned potential PET-MAD (92 atoms): 954 s on 16 vCPUs (AMD EPYC).", "rev-vdW-DF2 search for a saddle and its ends in our DFT code, with the learned potential PET-MAD choosing the steps (92 atoms): 1,351 s on 16 vCPUs (AMD EPYC).", "r²SCAN+rVV10 single point on a slab in our DFT code, with a search for lower electronic states, 2 runs (84 to 92 atoms): 125 to 386 s each on 16 vCPUs (AMD EPYC, Intel Xeon).", "optB88-vdW single point on a slab in our DFT code, with a search for lower electronic states, 2 runs (84 to 92 atoms): 71 to 87 s each on 16 vCPUs (AMD EPYC, Intel Xeon).", "RPBE single point on a slab in our DFT code, with a search for lower electronic states, 2 runs (84 to 92 atoms): 38 to 77 s each on 16 vCPUs (AMD EPYC, Intel Xeon).", "rev-vdW-DF2 force constants of an adsorbate by finite differences in our DFT code, 2 runs (92 atoms): 445 to 475 s each on 16 vCPUs (AMD EPYC, Intel Xeon)."]}